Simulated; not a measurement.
{"formula": "NaZn(CO3)(OH)", "space_group": "Pc", "property": "lattice thermal conductivity", "of": {"temperature_K": 600}, "method": {"name": "the phonons' Boltzmann equation with three-phonon, four-phonon and isotope scattering, and wave-like tunnelling between branches, on forces from r²SCAN", "program": "The DFT code, phono3py 4.13 and FourPhonon 1.3, with our own scripts for the force constants", "known_error": "In our tests near 300 K, some in PBEsol, crystals that were too anharmonic for this method or had imaginary modes came out at 0.3 to 4 times the measured value."}, "notes": ["The crystal is taken as perfectly ordered, and any mixing of its elements on one kind of site, as in a solid solution, would usually lower the conductivity, and greatly if their masses differ widely.", "An element's sites are numbered in the order in which the structure lists them.", "Wavevectors q are in the reciprocal axes of the conventional cell.", "The remaining notes are on the crystal's structure and ground state.", "The gap in r²SCAN is typically 20 to 30% too narrow, by our tests."], "caution": "Some of these results are doubtful; see the notes after them.", "values": {"conductivity_W_per_m_K": null}, "structure": {"cell": {"a": 3.36, "b": 5.452, "c": 9.245, "beta": 98.29}, "sites": [["Na", "2a", 0, 0.1647, 0], ["Zn", "2a", 0.4215, 0.3421, 0.3855], ["H", "2a", 0.8173, 0.0871, 0.2593], ["C", "2a", 0.4619, 0.2862, 0.6756], ["O", "2a", 0.3901, 0.4725, 0.5891], ["O", "2a", 0.4553, 0.313, 0.8143], ["O", "2a", 0.5397, 0.0774, 0.6235], ["O", "2a", 0.907, 0.1859, 0.3466]], "relaxed_in": "r²SCAN", "starting_structure": "a calculated one from the Open Quantum Materials Database"}, "ground_state": {"method": "r²SCAN", "program": "dft", "energy_above_hull_meV_per_atom": 0, "magnetic_order": "none"}, "notes_on_the_results": {"notes": ["The conductivity isn't settled, since the calculation gives its phonons a mean width of 15.3% of their frequencies, counting none as over 100%, which is too wide for the method, whose limit is 8%. That width may be the method's error, since the crystal has stiff bonds, with phonons up to 3410 cm⁻¹, and where such bonds swing, as in a molecular ion, this method can overstate four-phonon scattering. Without four-phonon scattering, whose calculated rates are unsure once they are so high, the mean width would be 5.5%. The fitted force constants give no imaginary phonon.", "The solution itself came to 1.15 W/(m K), as a mean over directions. That and the figures below may be far off, and count as no values. In our tests, crystals that were too anharmonic mostly came out at 0.4 to 0.9 times their measured conductivities, but CuI at 4 times. The force constants were fitted to the forces in 142 randomly displaced supercells, with Born charges found by perturbation theory with r²SCAN.", "By direction, the solution came to 1.11 W/(m K) along a, 1.03 along b and 1.32 along c.", "The heat capacity is 3.22 MJ/(m³ K). In displacements as large as classical thermal motion's, the cubic forces are 22% of the harmonic ones. The strongest bonds set that figure, which says little of a loosely held atom. Over all the modes, most of which carry little heat, the phonons' widths are on average 15.3% of their frequencies, and would be 5.5% without four-phonon scattering. Four-phonon collisions make 33% of the scattering of those that carry the heat.", "Half of the heat is carried by phonons below 58 cm⁻¹, and nine tenths below 275, in a spectrum that reaches 3410 and whose widest gap runs from 1554 to 3357. Half is carried by free paths of over 2.1 nm, in modes that hold 1.2% of the heat capacity. Half is carried by phonons that are faster than 2.2 km/s, and half by those that live longer than 0.91 ps. These medians follow whichever modes still carry the heat, so more scattering can raise them.", "By frequency, in steps of 100 cm⁻¹ from zero, the shares of the heat are 74, 13, 5, 2, 1 and 2%, with 4% above 600. By branch, counted from the lowest at each wavevector, the first 6 carry 21, 24, 20, 6, 5 and 1%, and the other 42 together 23%.", "These are the 8 modes with the largest shares of the heat on this mesh of 455 wavevectors, each with its number of equivalent wavevectors, its frequency, speed and lifetime, and their joint share: branch 3 at q = (1/13, 0, 0), ×2, 40 cm⁻¹, 5.0 km/s, 5.7 ps, 5.5%; branch 1 at q = (1/13, 0, 0), ×2, 15 cm⁻¹, 2.5 km/s, 9.4 ps, 2.4%; branch 3 at q = (0, 1/7, 0), ×2, 43 cm⁻¹, 4.4 km/s, 2.5 ps, 2.3%; branch 2 at q = (1/13, 1/7, 0), ×4, 32 cm⁻¹, 2.8 km/s, 3.9 ps, 2.1%; branch 1 at q = (0, 0, 1/5), ×2, 13 cm⁻¹, 2.2 km/s, 12 ps, 2.1%; branch 2 at q = (1/13, 0, −1/5), ×2, 31 cm⁻¹, 3.6 km/s, 3.9 ps, 1.9%; branch 3 at q = (0, 0, 1/5), ×2, 40 cm⁻¹, 5.1 km/s, 1.9 ps, 1.8%; branch 2 at q = (1/13, 0, 0), ×2, 20 cm⁻¹, 2.7 km/s, 6.1 ps, 1.7%. The modes nearest Γ also stand for the longer waves that the mesh misses, so their shares, and those of the lowest frequencies, depend on the mesh. The four-phonon rates are sampled at random, so the lifetime and share of a mode that is scattered mostly that way can be far off.", "It would be 34% higher without four-phonon scattering, the same with one isotope of each element, and 1% lower by relaxation times, which treat every collision as resisting the flow. Tunnelling between modes gives 57% of it, or 0.66 W/(m K), which is left out of the shares of the heat above. Our own correction for the longest sound waves, which phono3py's mesh samples poorly, gives 6% of the conductivity. In grains of 100 nm, whose walls scatter every phonon, it is 1.13 W/(m K), or 98% as much. That includes 0.66 W/(m K) of tunnelling, which was calculated again with the walls' scattering added to the modes' widths. Of the heat in those grains, tunnelling aside, half is carried below 62 cm⁻¹ and nine tenths below 290, and the lowest three branches carry 62%. With tunnelling, the conductivity within such a grain is 1.06 W/(m K) along a, 1.02 along b and 1.29 along c. Tunnelling isn't calculated again for the mean values without four-phonon scattering and with one isotope of each element, but is held at 0.66 W/(m K).", "By the fitted force constants, the lowest optical mode at Γ is 58 cm⁻¹, moving the atoms mostly along a, with 63% of its kinetic energy on Zn, 26% on O (14% on O4) and 10% on Na; and the lowest mode of the waves that double the cell, at q = (0, 0, 1/2), is 32 cm⁻¹, moving the atoms mostly along a, with 43% of its kinetic energy on Zn, 34% on O (10% on O4) and 17% on Na. Under 40 cm⁻¹ the fit can be off by tens of cm⁻¹, and can hide a weak instability. A mode can be low because its atoms are heavy, so these shares needn't show which atom is held most loosely.", "At 600 K its phonons are strongly damped. Heat then also shifts their frequencies, which is left out, and can change the value by a third or more. The widths and the four-phonon share may be too high, and the conductivity too low, since the crystal has stiff bonds, with phonons up to 3410 cm⁻¹, and where such bonds swing, as in a molecular ion, this method can overstate four-phonon scattering. Hydrogen's zero-point motion is large, and its effect on the force constants is left out. In our test, r²SCAN gave LiH 1.5 times its measured conductivity, and NaH 3 times a pressed pellet's.", "A separate calculation of its harmonic spectrum, by frozen waves, found no imaginary mode at its own wavevectors."]}, "run_times": {"this_property": ["Drawing of randomly displaced supercells: 3 s on 4 vCPUs (Intel Xeon).", "r²SCAN single point, 36 runs: from 12 s (64 atoms, 4 k-points) to 17 s (48 atoms, 2×2×2 k-mesh) on 4 vCPUs (AMD EPYC), summing to 9.1 min.", "r²SCAN single point, 110 runs: from 6 s (80 atoms, 4 k-points) to 14 s (80 atoms, 2×2×2 k-mesh) on 16 vCPUs, summing to 16 min.", "r²SCAN DFPT permittivity and Born charges with their ground state (16 atoms, 60 k-points, further k-points of its own for the field's response): 12 s on 16 vCPUs (AMD EPYC).", "phono3py and FourPhonon, phonon Boltzmann transport with three-phonon scattering and randomly sampled four-phonon processes, after a fit of force constants to given forces (16 atoms, 455 three-phonon q-points): 11 min on 16 vCPUs (AMD EPYC).", "Together these used 7.8 vCPU-hours."]}}